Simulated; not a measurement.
{"formula": "C10H10O2S2", "space_group": "C2/c", "property": "electric field gradients and quadrupole couplings", "method": {"name": "r²SCAN+rVV10", "program": "dft", "known_error": "In our tests on 74 crystals, 83 quadrupole couplings of various elements lay typically 10% from the measured ones, and within 25% four times in five, though small ones can be far off."}, "notes": ["The gradients are for atoms at rest. Vzz is the tensor's principal value of largest size. A coupling is the size of eQVzz/h, for the isotope's tabulated quadrupole moment Q (Stone, IAEA, INDC(NDS)-0833, 2021). A site's number counts its element's sites in the structure's order.", "Our tests had no ²H. Where water or a CH₃, NH₃ or NH₄ group turns, a measured coupling is an average, and can be far smaller.", "The remaining notes are on the crystal's structure and ground state.", "In a crystal of molecules, the gap in r²SCAN+rVV10 was typically 35 to 45% narrower than by G₀W₀ in our tests."], "caution": "Some of these results are doubtful; see the notes after them.", "values": {"sites": {"C1": {"Vzz_1e21_V_per_m2": 4.35, "asymmetry": 0.14}, "C2": {"Vzz_1e21_V_per_m2": -2.81, "asymmetry": 0.51}, "C3": {"Vzz_1e21_V_per_m2": 1.75, "asymmetry": 0.42}, "C4": {"Vzz_1e21_V_per_m2": 1.85, "asymmetry": 0.56}, "C5": {"Vzz_1e21_V_per_m2": -2.3, "asymmetry": 0.07}, "H1": {"Vzz_1e21_V_per_m2": 2.62, "asymmetry": 0.07, "isotope": "2H", "quadrupole_coupling_size_MHz": 0.181, "highest_NQR_line_MHz": 0.139}, "H2": {"Vzz_1e21_V_per_m2": 2.84, "asymmetry": 0.07, "isotope": "2H", "quadrupole_coupling_size_MHz": 0.196, "highest_NQR_line_MHz": 0.151}, "H3": {"Vzz_1e21_V_per_m2": 2.59, "asymmetry": 0.07, "isotope": "2H", "quadrupole_coupling_size_MHz": 0.179, "highest_NQR_line_MHz": 0.138}, "H4": {"Vzz_1e21_V_per_m2": 2.99, "asymmetry": 0.11, "isotope": "2H", "quadrupole_coupling_size_MHz": 0.206, "highest_NQR_line_MHz": 0.161}, "H5": {"Vzz_1e21_V_per_m2": 2.92, "asymmetry": 0.08, "isotope": "2H", "quadrupole_coupling_size_MHz": 0.202, "highest_NQR_line_MHz": 0.155}, "O": {"Vzz_1e21_V_per_m2": 17.0, "asymmetry": 0.82, "Vzz_axis": "at 31° to its shortest bond (to C)", "isotope": "17O", "quadrupole_coupling_size_MHz": 10.5, "highest_NQR_line_MHz": 2.87}, "S": {"Vzz_1e21_V_per_m2": 16.5, "asymmetry": 0.56, "isotope": "33S", "quadrupole_coupling_size_MHz": 27.7, "highest_NQR_line_MHz": 14.5}}}, "structure": {"cell": {"a": 22.068, "b": 5.265, "c": 9.002, "beta": 111.85}, "sites": [["C", "8f", 0.0325, -0.0043, 0.2417], ["C", "8f", 0.0922, 0.2376, 0.1235], ["C", "8f", 0.0992, 0.4428, 0.0283], ["C", "8f", 0.1465, 0.0845, 0.1815], ["C", "8f", 0.1587, 0.4412, 0.0147], ["H", "8f", 0.0384, 0.1813, 0.6843], ["H", "8f", 0.0608, 0.421, 0.4717], ["H", "8f", 0.0722, 0.0098, 0.359], ["H", "8f", 0.1543, 0.0852, 0.7531], ["H", "8f", 0.1774, 0.4263, 0.4505], ["O", "8f", 0.0351, 0.2081, 0.1455], ["S", "8f", 0.2061, 0.1931, 0.1178]], "relaxed_in": "r²SCAN+rVV10", "starting_structure": "a measured one from the Crystallography Open Database"}, "ground_state": {"method": "r²SCAN+rVV10", "program": "dft", "energy_above_hull_meV_per_atom": 240, "magnetic_order": "none"}, "notes_on_the_results": {"notes": ["By Löwdin's projections, O's p orbital along the axis of Vzz holds 1.26 electrons, and the two across it 1.73 each on average. These counts move charge from anions to cations, so they compare only between sites with like neighbours, and to about 0.03 electron. In our tests such counts followed large changes of a gradient, but not always those of about 10%.", "Where the asymmetry is near 1, Vzz's sign and axis say little."]}, "run_times": {"this_property": ["r²SCAN+rVV10 single point with electric field gradients (48 atoms, 80 k-points): 13 s on 16 vCPUs (AMD EPYC).", "r²SCAN+rVV10 single point (48 atoms, 80 k-points): 21 s on 16 vCPUs (AMD EPYC).", "Together these used 9.1 vCPU-minutes."]}}